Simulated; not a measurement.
{"formula": "Pr2Al3Ge4", "space_group": "Cmce", "property": "optical response and colour of a metal", "method": {"name": "r²SCAN", "program": "our DFT code", "known_error": "In our tests on 21 metals, its reflectance near 633 nm missed the measured one by 4 percentage points in the median, but by 19 to 28 in copper, TiN and AuAl₂, and in an earlier test by 38 in VN."}, "notes": ["The spectrum is that of independent particles, without local fields or spin–orbit coupling. The free electrons' damping isn't calculated, but taken as 0.1 eV. The transitions between bands are smeared by 0.1 eV, and their lifetimes, which would smooth peaks and dips, are left out.", "A reflectance is a flat surface's at normal incidence, and the colour is that of its mirror reflection in daylight. They and ε are means over polarisations. The film is free-standing and has that mean ε, and the sunlight is AM1.5G. The sphere is far smaller than the wavelength, and a value for a range is a mean over photon energy.", "The 4f electrons of Pr are held in the core, so every transition from or to them is missing.", "The lowest plasmon is taken as the first energy at which ε₁ rises through zero with an ε₂ under 2, or under 5 if that zero is sharp. The strongest peak of energy loss can lie far higher. Over 8 eV ε₁ often grazes zero, so the plasmon can be many eV wide, and another zero could have counted. Its energy hasn't been tested against measurement.", "The remaining notes are on the crystal's structure and ground state.", "Pr is calculated as trivalent, with its 4f electrons held in the core, so their moment and levels are left out. Its PAW file is pslibrary's, regenerated with an added f projector that was set by agreement with VASP."], "structure": {"cell": {"a": 6.135, "b": 15.029, "c": 7.98}, "sites": [["Pr", "8f", 0, 0.114, 0.4176], ["Al", "4a", 0, 0, 0], ["Al", "8e", 0.25, 0.2844, 0.25], ["Ge", "8e", 0.25, 0.4521, 0.25], ["Ge", "8f", 0, 0.1874, 0.0532]], "relaxed_in": "r²SCAN", "starting_structure": "a calculated one from the Materials Project"}, "values": {"unscreened_plasma_energy_of_free_electrons_eV": 3.5, "least_unscreened_plasma_energy_over_polarisations_eV": 2.11, "polarisation_of_plasmon_and_onset": "along a", "lowest_plasmon_eV": 15.12, "interband_onset_eV": null, "reflectance_percent": {"450 nm": 61, "550 nm": 62, "633 nm": 62, "650 nm": 62}, "permittivity_at_633_nm": {"ε1": 1.1, "ε2": 35}, "interband_ε2": {"0.5 eV": 45, "0.75 eV": 40, "1 eV": 44, "1.25 eV": 44, "1.5 eV": 42, "2 eV": 34, "3 eV": 23, "5 eV": 8.3}, "colour_CIELAB": {"L*": 83, "a*": 0, "b*": 1, "C*": 1}, "sunlight_absorbed_by_an_opaque_piece_percent": 37, "daylight_through_a_10_nm_film_percent": 13, "width_of_hyperbolic_range_eV": 0.0, "absorption_of_a_small_sphere_in_water_um2_per_um3": {"400 to 700 nm": 9.4, "700 to 1350 nm": 3.1}, "mean_interband_ε2_from_800_to_2500_nm": 43}, "ground_state": {"method": "r²SCAN", "program": "our DFT code", "energy_above_hull_meV_per_atom": 58, "magnetic_order_without_4f_moments": "none"}, "notes_on_the_results": {"notes": ["The free electrons' plasma energy is 3.50 eV (4.9 along a, 2.1 along b and 2.9 along c). The plasmon is given for light polarised along a, where the crystal conducts best. With the transitions between bands, the lowest plasmon lies at 15.12 eV, where that polarisation's ε₁ rises through zero and ε₂, with the free electrons' part, is 0.19.", "For light polarised along a, the ε₂ of the transitions between bands is already over 1 at 0.3 eV, the lowest energy that is looked at, so no onset is given. A clear window, in which it stays under 1 just above the plasmon, is looked for only where the plasmon lies under 5 eV.", "At 633 nm, by axis, ε is −0.87 + 28i along a, 8.9 + 40i along b and −4.7 + 37i along c. Depending on the polarisation, it reflects 59% along a, 61% along b and 65% along c, a contrast of 6 points.", "The absorption of a small sphere of it in water has no strong, clear peak between 0.5 and 5 eV, but rises to 53 μm² per μm³ by 5 eV. The sphere's plasmon needs ε₁ near −3.5 and a small ε₂.", "From 0.3 eV, the lowest energy that is looked at, to 2.19 eV, ε₁ is negative for one polarisation and positive for another. But to count as hyperbolic it has to be larger in size than ε₂ in both, and no such range is 0.05 eV wide. Within that stretch it comes nearest at 0.62 eV, where ε is −44 + 50i along a, 30 + 35i along b and 28 + 49i along c."]}, "run_times": {"this_property": ["Our DFT code, r²SCAN single point with independent-particle optics (18 atoms, 160 k-points, 125 empty bands): 45 min on 16 vCPUs (AMD EPYC)."]}}